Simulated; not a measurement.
{"formula": "C14H8O2N2Br2", "space_group": "P-1", "property": "effective masses", "method": {"name": "r²SCAN+rVV10 without spin–orbit coupling or phonons, as the bare bands' conductivity masses, averaged over each edge's carriers at 300 K", "program": "The DFT code and BoltzTraP2 26.3.1", "known_error": "We have no test on crystals of molecules or on bands as narrow as its electrons', whose masses depend strongly on the functional, and whose real carriers often hop as small polarons."}, "notes": ["A carrier's mass is the harmonic mean over directions.", "The distance to the next band is the least at one k-point, among the states within 0.1 eV of the edge.", "Coordinates of k are in the reciprocal axes of the conventional cell."], "caution": "The crystal's structure or ground state is in some doubt; see the notes after the results.", "values": {"electron_mass_mₑ": 3.7, "electron_masses_by_direction_mₑ": {"at 5° from a": 1.7, "at 12° from b": 6.4, "at 8° from the normal to the ab plane": 17}, "electron_density_of_states_mass_mₑ": 4.3, "effective_density_of_conduction_states_at_300_K_per_cm3": 2.2e+20, "conduction_bottom_at": "zone-boundary point k = (0, 0.5, 0)", "distance_to_the_next_conduction_band_eV": 1.72, "hole_mass_mₑ": 1.3, "hole_masses_by_direction_mₑ": {"at 10° from [1−10]": 0.79, "at 15° from [110]": 1.2, "at 11° from the normal to the ab plane": 5.7}, "hole_density_of_states_mass_mₑ": 1.5, "effective_density_of_valence_states_at_300_K_per_cm3": 4.6e+19, "valence_top_at": "zone-boundary point k = (0.5, 0, 0)", "distance_to_the_next_valence_band_eV": 0.19}, "structure": {"cell": {"a": 4.344, "b": 6.149, "c": 11.777, "alpha": 94.51, "beta": 99.5, "gamma": 102.32}, "sites": [["C", "2i", 0.0363, 0.0188, 0.3198], ["C", "2i", 0.0346, 0.9402, 0.8837], ["C", "2i", 0.0722, 0.8726, 0.7728], ["C", "2i", 0.1195, 0.8846, 0.0958], ["C", "2i", 0.164, 0.8218, 0.9792], ["C", "2i", 0.1811, 0.8447, 0.3007], ["C", "2i", 0.2354, 0.7723, 0.1899], ["H", "2i", 0.0042, 0.0699, 0.4064], ["H", "2i", 0.1892, 0.7365, 0.7595], ["H", "2i", 0.4284, 0.5611, 0.0964], ["H", "2i", 0.4571, 0.5297, 0.244], ["O", "2i", 0.3105, 0.6761, 0.9569], ["N", "2i", 0.3898, 0.6091, 0.176], ["Br", "2i", 0.315, 0.6935, 0.4283]], "relaxed_in": "r²SCAN+rVV10", "starting_structure": "a measured one from the Crystallography Open Database"}, "ground_state": {"method": "r²SCAN+rVV10", "program": "dft", "energy_above_hull_meV_per_atom": 276, "magnetic_order": "none"}, "notes_on_the_results": {"notes": ["The remaining notes are on the crystal's structure and ground state.", "In our tests on crystals of molecules, so narrow a gap in r²SCAN+rVV10 was typically 25 to 40% narrower than HSE06's, which may itself be too narrow."]}, "run_times": {"this_property": ["r²SCAN+rVV10 single point with band energies, 5 runs (28 atoms, 84 k-points): from 15 s (bands at 92 k-points) to 35 s (bands at 320 k-points) on 16 vCPUs, summing to 1.9 min.", "BoltzTraP2, band interpolation and Boltzmann transport (28 atoms, 3 bands, 608 irreducible k-points): 7 s on 4 vCPUs (Intel Xeon).", "Together these used 32 vCPU-minutes."]}}